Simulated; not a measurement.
{"formula": "Y4ZnGa3", "space_group": "Imm2", "property": "magnetic moments under pressure", "method": {"name": "r²SCAN, from cells of slightly less and more volume with the shape and atoms relaxed, at 0 K", "program": "dft", "known_error": "In our tests of r²SCAN on three strongly magnetic metals, the net moment's fall with pressure was within 12% of the measured one in two of them, but three times too small in YFe₂, and in 29 crystals whose d ln m/d ln V was 1 or more, another meta-GGA found no magnetic order in half, and typically differed by a factor of two in the rest."}, "caution": "The crystal's structure or ground state is in some doubt; see the notes after the results.", "structure": {"cell": {"a": 4.039, "b": 4.308, "c": 21.902}, "sites": [["Y", "2a", 0, 0, 0], ["Y", "2a", 0, 0, 0.392], ["Y", "2b", 0, 0.5, 0.1441], ["Y", "2b", 0, 0.5, 0.7531], ["Zn", "2a", 0, 0, 0.5365], ["Ga", "2a", 0, 0, 0.8585], ["Ga", "2b", 0, 0.5, 0.2855], ["Ga", "2b", 0, 0.5, 0.6099]], "relaxed_in": "r²SCAN", "starting_structure": "a calculated one from the Materials Project"}, "values": {"log_moment_slope_with_log_volume": -1.49, "hydrostatic_bulk_modulus_GPa": 69.0}, "ground_state": {"method": "r²SCAN", "program": "dft", "energy_above_hull_meV_per_atom": 14, "magnetic_order": "ferromagnetic"}, "notes_on_the_results": {"notes": ["With 2% less and more volume (steps of 0.02 in ln V), and the shape and atoms relaxed, in the same magnetic order, the pressure changes by +1.44 and −1.33 GPa, which is a bulk modulus of 69.0 GPa. Each 1% of volume changes a by 0.43%, b by 0.28% and c by 0.29%.", "The integral of the spin density's size, which is 0.15 μB per atom, changes by +2.77% when squeezed and by −3.20% when stretched, so d ln m/d ln V is −1.49. The net moment changes by +0.038 and −0.045 μB per formula unit.", "The remaining notes are on the crystal's structure and ground state.", "DFT often gives a metal weak moments that the real one lacks, so this one's may not be real."]}, "run_times": {"this_property": ["r²SCAN relaxation in a fixed cell, 8 runs (8 atoms, 480 k-points, spin-polarised): from 47 s (2 steps) to 81 s (3 steps) on 16 vCPUs (AMD EPYC), summing to 9.1 min."]}}